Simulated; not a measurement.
{"formula": "NbBS", "space_group": "R-3m", "property": "one free layer's structure and bands, and the energy to peel it off the crystal", "method": {"name": "r²SCAN+rVV10", "program": "our DFT code", "known_error": "In our tests its exfoliation energies lay within the wide scatter of measurements for three crystals and 35% under the one measurement for a fourth, and of gapless layers only graphene has been compared, whose work function it put 0.3 eV too low."}, "notes": ["The layer's values leave out spin–orbit coupling.", "The shortest contact between the crystal's layers is S–S.", "The layer was relaxed with about 14 Å of vacuum between its images, keeping its symmetry, and wasn't tested for distortions or unstable vibrations. Its cell is converged to about 0.3% by its stress, with any steps made between relaxations in fixed cells.", "The space group and the ground state are the bulk crystal's, as are the sizes of the errors in the later notes, though their warnings about the method hold for the layer too."], "caution": "The crystal's structure or ground state is in some doubt; see the notes after the results.", "values": {"exfoliation_energy_meV_per_Å2": 25.2, "exfoliation_energy_meV_per_atom": 37, "layer_band_gap_eV": 0.0, "layer_states_at_fermi_level_per_eV_per_atom": 0.2, "layer_work_function_eV": 5.81, "layer_magnetic_order": "none", "layer_thickness_between_outermost_nuclei_Å": 6.44, "layer_strain_when_freed_percent": 0.0, "layer_spacing_in_the_crystal_Å": 9.53, "shortest_contact_between_layers_Å": 3.6}, "structure": {"free_layer": {"layer_group_in_its_standard_setting": "p-3m1", "cell": {"a": 3.201, "b": 3.201, "gamma": 120.0}, "columns": ["element", "x", "y", "height_Å"], "atoms": [["Nb", 0.0, 0.0, -1.585], ["Nb", 0.0, 0.0, 1.585], ["B", 0.6667, 0.3333, -0.007], ["B", 0.3333, 0.6667, 0.007], ["S", 0.3333, 0.6667, -3.221], ["S", 0.6667, 0.3333, 3.221]], "relaxed_in": "r²SCAN+rVV10"}, "bulk_crystal": {"cell": {"a": 3.201, "c": 28.603}, "sites": [["Nb", "6c", 0, 0, 0.0554], ["B", "6c", 0, 0, 0.3336], ["S", "6c", 0, 0, 0.2208]], "relaxed_in": "r²SCAN+rVV10", "starting_structure": "a calculated one from the Open Quantum Materials Database"}}, "ground_state": {"method": "r²SCAN+rVV10", "program": "our DFT code", "energy_above_hull_meV_per_atom": 18, "magnetic_order": "none"}, "repeats": [{"of": "the peeling of one layer", "report": ["VASP repeated the free layer in r²SCAN+rVV10, with its atoms where our DFT code left them, and our DFT code's figures are in brackets: it has no gap either, its highest filled level lies 5.81 eV below the vacuum's (5.81) and the exfoliation energy is 25.4 meV/Å² (25.2)."]}], "notes_on_the_results": {"notes": ["The remaining notes are on the crystal's structure and ground state.", "The crystal lies 18 meV per atom above another structure of this formula, one from our own calculations in space group R3m."]}, "run_times": {"this_property": ["Our DFT code, r²SCAN+rVV10 single point, 2 runs (6 atoms, 2,023 k-points): 3 s each on one H100 GPU.", "Our DFT code, r²SCAN+rVV10 single point, 6 runs (6 atoms): from 8 s (289 k-points, cell with vacuum) to 24 s (2,023 k-points) on 4 vCPUs, summing to 76 s.", "Our DFT code, r²SCAN+rVV10 relaxation in a fixed cell, 2 runs (6 atoms, 289 k-points, cell with vacuum): 6 s (4 steps) and 36 s (5 steps) on 4 vCPUs.", "Our DFT code, r²SCAN+rVV10 single point with band energies (6 atoms, 289 k-points, bands at 172 k-points, cell with vacuum): 8 s on 16 vCPUs (AMD EPYC).", "Together these used 10 vCPU-minutes and 6 s of an H100."]}}